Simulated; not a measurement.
{"formula": "ZnMnCr4Te8", "space_group": "F-43m", "property": "magnetic ordering temperature, exchange couplings and magnons", "method": {"name": "r²SCAN+rVV10 fit to collinear orders' energies, with a classical Monte Carlo", "program": "The DFT code and UppASD 6.0.2", "known_error": "On insulators in our tests, it came within a quarter of the measured ordering temperature for 8 of 17, and was mostly too high."}, "notes": ["The couplings are from the energies of collinear orders, with the relaxed crystal held. 17 runs were made, in cells of up to 28 atoms. The k-meshes have 32 to 64 points.", "The magnons are from linear spin-wave theory without anisotropy.", "The Curie–Weiss temperature is much rougher than an ordering temperature, and can have the wrong sign where couplings compete.", "A coupling's neighbours are the number of such pairs that an atom of its first site has, on average.", "For Cr, Mn, Fe and Ni, r²SCAN's couplings are about 1.2 to 2.2 times too strong (judging by Alaei et al., arXiv:2504.15764). Classical spins order too low, which partly hides that in the temperature.", "The values leave out spin–orbit coupling.", "The remaining notes are on the crystal's structure and ground state.", "r²SCAN+rVV10 can choose the wrong magnetic order, or give one to a crystal that really has none."], "caution": "The crystal's structure or ground state is in some doubt; see the notes after the results.", "values": {"curie_temperature_K": 234, "mean_field_temperature_K": 377, "curie_weiss_temperature_K": 353, "model_keeps_the_order": true, "magnon_bandwidth_meV": 97, "spin_wave_stiffness_meV_Å2": 82, "exchange_stiffness_pJ_per_m": 1.5, "mean_spins_with_what_they_induce_μB": {"Mn": 5.0, "Cr": 3.0}, "chief_couplings": [{"pair": "Cr–Cr", "distance_Å": 4.03, "neighbours": 6, "J_meV": 14.8}, {"pair": "Cr–Cr", "distance_Å": 6.98, "neighbours": 12, "J_meV": 0.21}, {"pair": "Cr–Cr", "distance_Å": 8.06, "neighbours": 12, "J_meV": -1.5}, {"pair": "Mn–Cr", "distance_Å": 4.73, "neighbours": 12, "J_meV": 10.0}, {"pair": "Mn–Cr", "distance_Å": 7.41, "neighbours": 12, "J_meV": -1.8}]}, "structure": {"cell": {"a": 11.404}, "sites": [["Zn", "4a", 0, 0, 0], ["Mn", "4c", 0.25, 0.25, 0.25], ["Cr", "16e", 0.6251, 0.6251, 0.6251], ["Te", "16e", 0.3852, 0.3852, 0.3852], ["Te", "16e", 0.8658, 0.8658, 0.8658]], "relaxed_in": "r²SCAN+rVV10", "starting_structure": "a guess, made by putting other elements into another crystal's structure, and relaxing or resizing it with learned potentials"}, "ground_state": {"method": "r²SCAN+rVV10", "program": "dft", "energy_above_hull_meV_per_atom": 0, "magnetic_order": "ferromagnetic"}, "notes_on_the_results": {"notes": ["They are fitted to E = −Σ J e·e over pairs of unit vectors, so a positive J favours parallel spins. There are 9 couplings, out to 8.1 Å, which take in those of longer bonds. Of the couplings, 2 are too small to tell from none, and taken as none. The fit misses the energies by 0.30 meV per spin, where those energies span 68 meV per spin.", "All of one atom's couplings add up to: Mn +97.9, Cr +97.5 meV.", "In the model this order is stable against every small turn, so no spiral, canting or other order lies lower.", "With the same couplings, quantum spins that all had one S would have mean-field and Curie–Weiss temperatures (S + 1)/S times as large as these classical ones. But the model's moments differ in size, and if the real spins do too, no such factor holds.", "The remaining notes are on the crystal's structure and ground state.", "The gap depends on the magnetic order: on the k-points of the final runs in r²SCAN+rVV10, an order with opposed spins at +14.5 meV per Mn or Cr atom has a gap about 0.4 eV wider than the given order's.", "Calculated moments can open a gap as narrow as this crystal's in one that is really a metal, as r²SCAN's do in TaSe₂, though a real gap may also be wider."]}, "run_times": {"this_property": ["r²SCAN+rVV10 single point, 3 runs (14 atoms, 4×4×4 k-mesh, spin-polarised): 26 to 44 s each on 4 vCPUs (AMD EPYC), summing to 1.7 min.", "r²SCAN+rVV10 single point, 14 runs (spin-polarised): from 16 s (14 atoms, 4×4×4 k-mesh) to 42 s (28 atoms, 36 k-points) on 16 vCPUs (AMD EPYC), summing to 6.5 min.", "UppASD, classical Heisenberg Monte Carlo temperature scan with the model's ground state and spin waves (5 spins and 84 couplings per cell, supercells of some thousands of spins): 17 s on 16 vCPUs (AMD EPYC).", "Together these used 1.9 vCPU-hours."]}}